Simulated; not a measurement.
{"formula": "Ti4AlCN2", "space_group": "P6_3/mmc", "property": "electric field gradients and quadrupole couplings", "method": {"name": "r²SCAN", "program": "dft", "known_error": "In our tests on 74 crystals, 83 quadrupole couplings of various elements lay typically 10% from the measured ones, and within 25% four times in five, though small ones can be far off."}, "notes": ["The gradients are for atoms at rest. Vzz is the tensor's principal value of largest size. A coupling is the size of eQVzz/h, for the isotope's tabulated quadrupole moment Q (Stone, IAEA, INDC(NDS)-0833, 2021). A site's number counts its element's sites in the structure's order."], "caution": "Some of these results are doubtful; see the notes after them.", "structure": {"cell": {"a": 3.003, "c": 23.45}, "sites": [["Ti", "4e", 0, 0, 0.1551], ["Ti", "4f", "1/3", "2/3", 0.0528], ["Al", "2c", "1/3", "2/3", 0.25], ["C", "2a", 0, 0, 0], ["N", "4f", "1/3", "2/3", 0.6068]], "relaxed_in": "r²SCAN", "starting_structure": "a calculated one, made by putting other elements into a structure from the Materials Project or the Crystallography Open Database and relaxing it with the learned potential PET-OMat"}, "values": {"sites": {"Ti1": {"Vzz_1e21_V_per_m2": 1.56, "asymmetry": 0.0, "isotope": "49Ti", "quadrupole_coupling_size_MHz": 9.33, "highest_NQR_line_MHz": 2.0}, "Ti2": {"Vzz_1e21_V_per_m2": -0.11, "asymmetry": 0.0, "isotope": "49Ti", "quadrupole_coupling_size_MHz": 0.678, "highest_NQR_line_MHz": 0.145}, "Al": {"Vzz_1e21_V_per_m2": -4.05, "asymmetry": 0.0, "Vzz_axis": "along c", "isotope": "27Al", "quadrupole_coupling_size_MHz": 14.4, "highest_NQR_line_MHz": 4.31}, "C": {"Vzz_1e21_V_per_m2": -0.11, "asymmetry": 0.0}, "N": {"Vzz_1e21_V_per_m2": 0.08, "asymmetry": 0.0, "isotope": "14N", "quadrupole_coupling_size_MHz": 0.039, "highest_NQR_line_MHz": 0.029}}}, "ground_state": {"method": "r²SCAN", "program": "dft", "energy_above_hull_meV_per_atom": 9, "magnetic_order": "none"}, "notes_on_the_results": {"notes": ["By Löwdin's projections, Al's p orbital along the axis of Vzz holds 1.05 electrons, and the two across it 0.70 each on average. These counts move charge from anions to cations, so they compare only between sites with like neighbours, and to about 0.03 electron. In our tests such counts followed large changes of a gradient, but not always those of about 10%.", "At Ti1, Ti2, C and N, a coarser mesh of k-points may change the gradient by up to a quarter, or by 0.04 × 10²¹ V/m² where it is small."]}, "run_times": {"this_property": ["r²SCAN single point with electric field gradients (16 atoms, 1,323 k-points): 8 s on 16 vCPUs (AMD EPYC).", "r²SCAN single point with electric field gradients (16 atoms, 768 k-points): 17 s on 4 vCPUs (AMD EPYC).", "r²SCAN single point (16 atoms, 768 k-points): 25 s on 4 vCPUs (AMD EPYC).", "Together these used 4.9 vCPU-minutes."]}}